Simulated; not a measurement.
{"formula": "Pd5SbP", "space_group": "P4/mmm", "property": "orbital make-up of the electronic states", "method": {"name": "r²SCAN, with Löwdin's projections of the states", "program": "our DFT code", "known_error": "In our tests on 61 crystals, our DFT code and VASP agreed within 0.05 eV on a centre and 1 point on a share nine times in ten, but another choice of orbitals often changes a share by 10 to 60% of itself, and typically moves a centre by 0.1 eV, or by 0.3 for an early metal's d and 0.7 for a metal's p."}, "notes": ["Our DFT code projects the states on free atoms' orbitals, made orthogonal by Löwdin's method, and our own script averages over energy, so counts and shares are approximate.", "A shell's centre is the mean energy of the middle 80% of its filled states, over all its element's atoms, and its marks are the means around their 10% and 90% points. Its count includes its share of the bonds, so a formally empty shell has one too.", "Energies are from the Fermi level, and states are counted down to −12 eV, or −17 for Sb 5s, Sb 5p and P 3p. A shell may have gaps between its marks, so its centre is a mean and needn't be a level. Weight in a distant band can pull a mark far out, and the centre too.", "Densities of states are of both spins, and are converged to about 5%, except beside narrow peaks and in dips. Those at the Fermi level are averaged over about 0.1 eV, so beside a steep edge they take in its tail.", "The rest of the states lies in shells that aren't named, such as most elements' outer s, or in no orbital, as between the atoms. Most metals' empty p shells aren't projected on, so their neighbours' counts and shares take in part of that weight.", "These states are calculated without spin–orbit coupling, which would split Sb 5p."], "structure": {"cell": {"a": 3.957, "c": 7.058}, "sites": [["Pd", "1a", 0, 0, 0], ["Pd", "4i", 0, 0.5, 0.3016], ["Sb", "1c", 0.5, 0.5, 0], ["P", "1b", 0, 0, 0.5]], "relaxed_in": "r²SCAN", "starting_structure": "a calculated one, made by putting other elements into a structure from the Materials Project or the Crystallography Open Database and relaxing it with the learned potential PET-OMat"}, "values": {"filled_shells": {"Pd 4d": {"electrons_per_atom": 9.3, "centre_eV": -3.46, "lower_mark_eV": -5.7, "upper_mark_eV": -1.7}, "Sb 5s": {"electrons_per_atom": 1.6, "centre_eV": -10.13, "lower_mark_eV": -11.5, "upper_mark_eV": -2.3}, "Sb 5p": {"electrons_per_atom": 3.3, "centre_eV": -4.54, "lower_mark_eV": -6.6, "upper_mark_eV": -0.6}, "P 3p": {"electrons_per_atom": 3.5, "centre_eV": -5.63, "lower_mark_eV": -7.1, "upper_mark_eV": -1.6}}, "states_at_the_fermi_level_per_eV_per_atom": 0.6, "mean_states_per_eV_per_atom_in_ranges_from_the_fermi_level": {"−1.5 to 0 eV": 0.42, "−0.3 to 0 eV": 0.44, "0 to 0.3 eV": 0.59, "0 to 1.5 eV": 0.43}, "shares_at_the_fermi_level_percent": {"Pd 4d": 53, "Sb 5p": 19, "P 3p": 13, "Sb 5s": 2, "the rest": 13}, "states_at_the_fermi_level_per_eV_per_atom_of_its_element": {"Pd 4d": 0.44, "Sb 5s": 0.092, "Sb 5p": 0.82, "P 3p": 0.54}}, "ground_state": {"method": "r²SCAN", "program": "our DFT code", "energy_above_hull_meV_per_atom": 8, "magnetic_order": "none"}, "notes_on_the_results": {"notes": ["Within 1.5 eV of the Fermi level the density of states, per eV and atom and averaged over about 0.1 eV, is highest (1.18) at the lower end of that range. Within 1.5 eV of the Fermi level it is lowest (0.14) at −0.80 eV."]}, "run_times": {"this_property": ["Our DFT code, r²SCAN single point with density of states (7 atoms, 405 k-points, 2,890-point k-mesh for the density of states): 38 s on 4 vCPUs (AMD EPYC)."]}}